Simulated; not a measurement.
{"subject": "Diffusion of one Pt adatom on Ru(0001), with a full layer of H in fcc hollows", "series": ["Adatoms on Ru(0001), with a full layer of H in fcc hollows, in which the adatom changes"], "substrate": "The cell has Ru₆₄H₁₆ and one adatom, in 10.79 × 10.79 Å at 120°, and is 22.9 Å high. The slab was cut from the bulk crystal, with 4 atomic layers. The lowest 2 are held at the bulk's places. Its lattice constants are r²SCAN+rVV10's. The clean slab was relaxed in each semilocal method, also from one random shake, which found nothing lower by over 0.02 eV.", "method": {"r²SCAN+rVV10": "Plane-wave PAW in the DFT code, with a cutoff of 570 eV (the middle of a smooth one), 3 × 3 k-points centred on Γ, Gaussian smearing of 0.15 eV extrapolated to zero, and a dipole correction. Sites and saddles were run without spin, unless a test of each found a lower magnetic state. Each site and saddle is converged to 0.03 eV/Å on DFT's own forces, and each saddle's DFT curvature along its path is negative or nearly zero, unless a doubt says otherwise. Forces had an SCF tolerance of 1e-6 eV an atom, which is looser than the default. Each energy had the default, and the program's search for lower electronic states.", "rev-vdW-DF2": "Converged in the same way in the same cell, with a cutoff of 510 eV. Its points began at r²SCAN+rVV10's, and it had no search of its own for other sites or paths.", "RPBE": "Converged in the same way in the same cell, with a cutoff of 510 eV. Its points began at r²SCAN+rVV10's, and it had no search of its own for other sites or paths.", "search": "The learned potential PET-MAD-S v1.6.0, corrected to this case's 51 r²SCAN+rVV10 points, proposed the structures. From 6 unlike places it found 1 site and traced 1 path between sites. Exchange with the surface's atoms isn't covered. Every energy here is DFT's, but which sites a saddle joins, and the stability of each point in other directions, rest on that corrected potential.", "left_out": "The energies have no zero-point or thermal part, and no spin–orbit coupling. The cell is neutral, and the surface has no defects but those named."}, "known_errors": ["Against 87 measured barriers on flat faces, mostly of metals, r²SCAN+rVV10's median error is 26% (0.08 eV), more often too high than too low, which misses our mark of 20%. Between cases that share an adatom or a substrate and differ by over 0.1 eV, it has the right order in 169 of 186 pairs, with a mean error of 47% of the mean difference. The measurements have errors too, and those of different laboratories sometimes differ severalfold. Only 9 of them aren't on metals (Ge(001), Si(001), TiO2(110), graphene), and there the median error is 31% (0.09 eV), or 26% in PBEsol.", "Against 26 measured adsorption energies of metal atoms, nearly all on metals, r²SCAN+rVV10's median error is 26% (0.53 eV; always guessing the measured median gives 15%), and it binds too strongly in 21. That misses our mark of 10%.", "A harder search from other starts, begun on another potential, was made for 19 random cases of this sort (4 slower ones, on the less symmetric faces above all, had not ended, and may do worse). It changed 1 of 18 barriers by over 0.03 eV (+0.12 eV), and 3 more had a value in only one of the searches. Rearranged structures are only met by chance, and it met one over 0.1 eV below the usual search's lowest in 4 of those cases. In one its lowest site was 0.1 eV (3%) lower.", "Thicker or wider slabs of this sort weren't tried with an adatom."], "meanings": "An adsorption energy is from the clean slab and the free atom, and is negative where the atom binds. A barrier for hopping is the highest saddle on the lowest route that was found from the adatom's lowest site to a copy of it, less that site's energy. A structure counts as rearranged, and not as a site, if an atom of the slab has left its place, or if the adatom lies over 2 Å below where it would touch the slab from above (by covalent radii). Hydrogen isn't counted in that height, and at a site the hydrogens may have turned, and one may have left its atom, by up to 4.2 Å.", "doubts": ["Some of these results are doubtful; see the notes after them."], "energies_eV": {"adsorption energy": {"r²SCAN+rVV10": -4.224, "rev-vdW-DF2": -4.213, "RPBE": -3.336}, "adsorption energy in the rearranged structure": {"r²SCAN+rVV10": -4.665}}, "not_found": ["The barrier for hopping in the easiest direction isn't given in r²SCAN+rVV10, rev-vdW-DF2 and RPBE, as r²SCAN+rVV10's lowest route runs below the site from which it starts, by a DFT point on its path, so the atom may be trapped on the way. That route's top lies 0.01, 0.00 and 0.01 eV above the site."], "agreement_between_methods": ["The adsorption energy spans 0.888 eV among these 3 methods, or 23% of their mean size.", "They agree on the sign of each energy that more than one of them gives."], "sites_and_saddles_in_r²SCAN+rVV10": {"lowest site": {"nearest_neighbours_A": "3 H at 1.87, 2 Ru at 2.66, 1 Ru at 2.67", "height_over_the_clean_slab's_outermost_atom_A": 1.1, "most_displaced_atom_of_the_slab": "H, by 0.24 Å", "adatom's_Bader_charge_e": -0.16, "adatom's_Hirshfeld_moment_muB": 0.0, "change_in_the_work_function_eV": -0.34, "atoms_around_the_adatom_A": "Pt 0.00 0.00 0.00; H 1.43 0.82 -0.88; H 0.00 -1.65 -0.89; H -1.43 0.82 -0.89; Ru 1.34 -0.78 -2.17; Ru 0.00 1.55 -2.17; Ru -1.35 -0.78 -2.17; H 2.69 -1.56 -1.14; H 0.00 3.11 -1.14; H -2.70 -1.56 -1.14; Ru 2.69 1.55 -2.11; Ru -2.69 1.55 -2.11; Ru 0.00 -3.11 -2.11"}, "saddle of the hop, whose barrier isn't given": {"energy_over_the_lowest_site_eV": 0.005, "nearest_neighbours_A": "1 H at 1.75, 1 H at 1.97, 1 H at 1.99, 2 Ru at 2.62, 1 Ru at 2.73", "height_over_the_clean_slab's_outermost_atom_A": 1.08, "most_displaced_atom_of_the_slab": "H, by 0.50 Å", "adatom's_Bader_charge_e": -0.16, "adatom's_Hirshfeld_moment_muB": 0.0, "change_in_the_work_function_eV": -0.3, "adatom's_rough_share_of_the_motion_along_the_path": 0.3, "atoms_around_the_adatom_A": "Pt 0.00 0.00 0.00; H -1.41 0.80 -0.65; H 1.60 0.68 -0.92; H 0.20 -1.74 -0.93; Ru 0.16 1.46 -2.17; Ru -1.19 -0.88 -2.17; Ru 1.49 -0.87 -2.11; H 0.16 3.02 -1.12; H -2.54 -1.66 -1.12; H 2.84 -1.65 -1.11; Ru -2.52 1.45 -2.08; Ru 2.86 1.45 -2.09; Ru 0.16 -3.22 -2.10; H -2.54 3.00 -1.07; H -3.88 0.69 -1.07"}, "rearranged structure": {"energy_over_the_lowest_site_eV": -0.44, "nearest_neighbours_A": "1 H at 1.58, 1 H at 1.83, 1 H at 2.35, 1 Ru at 2.54, 1 Ru at 2.59, 1 Ru at 2.89", "height_over_the_clean_slab's_outermost_atom_A": 1.08, "most_displaced_atom_of_the_slab": "H, by 1.79 Å, with its neighbours 1 Pt at 1.58 Å", "adatom's_Bader_charge_e": -0.11, "adatom's_Hirshfeld_moment_muB": 0.0, "change_in_the_work_function_eV": -0.03, "atoms_around_the_adatom_A": "Pt 0.00 0.00 0.00; H -0.16 -1.43 0.65; H 0.54 1.69 -0.43; H -1.50 1.44 -1.10; Ru 1.26 -0.24 -2.19; Ru -1.43 -0.23 -2.14; Ru -0.05 2.06 -2.02; H 2.61 -1.00 -1.11; H -2.79 -1.01 -1.11; Ru -0.10 -2.53 -2.12; H 1.27 -3.34 -1.09; H -0.10 3.63 -1.10; H -1.46 -3.34 -1.08; Ru 2.61 2.12 -2.14; Ru -2.82 2.13 -2.12"}}, "clean_surface": {"work_function_eV": {"r²SCAN+rVV10": 5.06, "rev-vdW-DF2": 5.17, "RPBE": 4.83}, "top_layer's_d_band_centre_from_the_Fermi_level_eV": {"r²SCAN+rVV10": {"Ru": -1.83}}}, "free_atom": {"moment_muB": {"r²SCAN+rVV10": 2.0, "rev-vdW-DF2": 2.0, "RPBE": 2.0}, "has_fractional_occupations_in": ["rev-vdW-DF2"]}, "notes_on_the_results": {"doubts": ["r²SCAN+rVV10 converged on a lower minimum than the one given, which the search's last paths don't include, so it may have missed a lower site.", "The search met a structure in which the atom has gone beneath the surface, or displaced or reacted with its atoms, and which is 0.44 eV lower in r²SCAN+rVV10. So any barriers are those of a metastable adatom, and the barrier to that structure, which wasn't calculated, may be lower."]}, "run_times": ["r²SCAN+rVV10 relaxation of a clean slab (80 atoms): 441 s on 16 vCPUs (AMD EPYC).", "search for sites and paths on the learned potential PET-MAD-S v1.6.0 (81 atoms): 144 s on 8 vCPUs (AMD EPYC).", "r²SCAN+rVV10 single points that steer the search in the DFT code, 6 runs (81 atoms): 291 to 457 s each on 16 vCPUs (AMD EPYC, Intel Xeon, Intel Xeon 6975P-C).", "search for sites and paths on the learned potential PET-MAD-S v1.6.0, corrected to the DFT points so far, 4 runs (81 atoms): 201 to 565 s each on 8 vCPUs (AMD EPYC).", "search for sites and paths on the learned potential PET-MAD-S v1.6.0, corrected to the DFT points so far (81 atoms): 412 s on 16 vCPUs (AMD EPYC).", "r²SCAN+rVV10 points that settle a minimum, and its search for lower states, in the DFT code, 4 runs (81 atoms): 881 to 1,658 s each on 16 vCPUs (AMD EPYC, Intel Xeon).", "r²SCAN+rVV10 points that settle a saddle, and its search for lower states, in the DFT code, 4 runs (81 atoms): 738 to 3,697 s each on 16 vCPUs (AMD EPYC, Intel Xeon).", "r²SCAN+rVV10 single point of a clean slab, with the search for lower states, in the DFT code (80 atoms): 580 s on 16 vCPUs (AMD EPYC).", "r²SCAN+rVV10 states of a free atom in the DFT code (1 atoms): 323 s on 8 vCPUs (AMD EPYC).", "rev-vdW-DF2 relaxation of a clean slab, 2 runs (80 atoms): 35 to 281 s each on 16 vCPUs (AMD EPYC).", "rev-vdW-DF2 single point of a clean slab, with the search for lower states, in the DFT code (80 atoms): 289 s on 16 vCPUs (AMD EPYC).", "rev-vdW-DF2 states of a free atom in the DFT code (1 atoms): 52 s on 8 vCPUs (AMD EPYC).", "rev-vdW-DF2 points that settle a minimum, and its search for lower states, in the DFT code (81 atoms): 390 s on 16 vCPUs (Intel Xeon).", "rev-vdW-DF2 points that settle a saddle, and its search for lower states, in the DFT code (81 atoms): 330 s on 16 vCPUs (AMD EPYC).", "RPBE relaxation of a clean slab, 2 runs (80 atoms): 30 to 266 s each on 16 vCPUs (AMD EPYC).", "RPBE single point of a clean slab, with the search for lower states, in the DFT code (80 atoms): 233 s on 16 vCPUs (AMD EPYC).", "RPBE states of a free atom in the DFT code (1 atoms): 31 s on 8 vCPUs (AMD EPYC).", "RPBE points that settle a minimum, and its search for lower states, in the DFT code (81 atoms): 560 s on 16 vCPUs (AMD EPYC 9755).", "RPBE points that settle a saddle, and its search for lower states, in the DFT code (81 atoms): 560 s on 16 vCPUs (Intel Xeon 6975P-C)."]}